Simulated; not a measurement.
{"formula": "Cu3Si", "space_group": "I4/mmm", "property": "shifts of the vibrations at Γ with pressure", "method": {"name": "harmonic modes at Γ, from force constants by perturbation theory in r²SCAN, in cells with 2% less and more volume, with the shape and atoms relaxed", "program": "The DFT code, with our own scripts for the modes and their slopes", "known_error": "In our only test on a metal, Sb, the slope was nearly twice the measured one, while in 14 insulators without moments, half of 62 measured slopes, all under 10 cm⁻¹ per GPa, were met within 0.4."}, "notes": ["A Grüneisen parameter is −d ln ν/d ln V, and a slope is that times the frequency over the bulk modulus, both at zero pressure and 0 K.", "In our tests, two codes' Grüneisen parameters differed by up to 0.15 for lines above 170 cm⁻¹, and mostly by up to 0.4 for those from 90 to 150, and none under 90 was compared. For a line near 90 cm⁻¹ that pressure softens fast, they were −5.9 and −4.4.", "In our tests on 20 non-magnetic metals in r²SCAN, 1.5 times the k-points along each axis changed the highest line's Grüneisen parameter by 3% or less in 18, and by 10 and 14% in the other two.", "The k-points can move a metal's low modes far: in our tests a denser mesh raised one by half in one metal, and made a large imaginary one real in another."], "caution": "Some of these results are doubtful; see the notes after them.", "values": {"highest_mode_slope_cm-1_per_GPa": 3.8, "highest_mode_gruneisen_parameter": 2.13, "least_gruneisen_parameter_of_modes_from_50_cm-1": 2.0, "modes": [{"frequency_cm-1": 119, "symmetry": "Eu", "allowed_in": "infrared", "gruneisen_parameter": 2.5, "slope_cm-1_per_GPa": 1.8, "kinetic_energy_and_motion": "Cu 100%"}, {"frequency_cm-1": 128, "symmetry": "Eg", "allowed_in": "Raman", "gruneisen_parameter": 2.6, "slope_cm-1_per_GPa": 2.0, "kinetic_energy_and_motion": "Cu 90%"}, {"frequency_cm-1": 148, "symmetry": "B1g", "allowed_in": "Raman", "gruneisen_parameter": 2.5, "slope_cm-1_per_GPa": 2.3, "kinetic_energy_and_motion": "Cu 100%"}, {"frequency_cm-1": 149, "symmetry": "B2u", "allowed_in": "neither Raman nor infrared", "gruneisen_parameter": 2.6, "slope_cm-1_per_GPa": 2.4, "kinetic_energy_and_motion": "Cu 100%"}, {"frequency_cm-1": 154, "symmetry": "Eu", "allowed_in": "infrared", "gruneisen_parameter": 2.7, "slope_cm-1_per_GPa": 2.6, "kinetic_energy_and_motion": "Cu 100%"}, {"frequency_cm-1": 182, "symmetry": "A2u", "allowed_in": "infrared", "gruneisen_parameter": 2.52, "slope_cm-1_per_GPa": 2.8, "kinetic_energy_and_motion": "Cu 99%"}, {"frequency_cm-1": 194, "symmetry": "A1g", "allowed_in": "Raman", "gruneisen_parameter": 2.14, "slope_cm-1_per_GPa": 2.5, "kinetic_energy_and_motion": "Cu 100%"}, {"frequency_cm-1": 210, "symmetry": "Eg", "allowed_in": "Raman", "gruneisen_parameter": 2.21, "slope_cm-1_per_GPa": 2.9, "kinetic_energy_and_motion": "Cu 80%, Si 20%"}, {"frequency_cm-1": 222, "symmetry": "A2u", "allowed_in": "infrared", "gruneisen_parameter": 2.0, "slope_cm-1_per_GPa": 2.7, "kinetic_energy_and_motion": "Cu 77%, Si 23%"}, {"frequency_cm-1": 225, "symmetry": "Eu", "allowed_in": "infrared", "gruneisen_parameter": 2.1, "slope_cm-1_per_GPa": 2.9, "kinetic_energy_and_motion": "Cu 86%"}, {"frequency_cm-1": 272, "symmetry": "Eu", "allowed_in": "infrared", "gruneisen_parameter": 2.53, "slope_cm-1_per_GPa": 4.2, "kinetic_energy_and_motion": "Si 73%, Cu 27%; stretches Cu–Si"}, {"frequency_cm-1": 273, "symmetry": "Eg", "allowed_in": "Raman", "gruneisen_parameter": 2.58, "slope_cm-1_per_GPa": 4.3, "kinetic_energy_and_motion": "Si 70%, Cu 30%; stretches Cu–Si"}, {"frequency_cm-1": 281, "symmetry": "A2u", "allowed_in": "infrared", "gruneisen_parameter": 2.55, "slope_cm-1_per_GPa": 4.4, "kinetic_energy_and_motion": "Si 63%, Cu 37%; stretches Cu–Si"}, {"frequency_cm-1": 288, "symmetry": "A1g", "allowed_in": "Raman", "gruneisen_parameter": 2.13, "slope_cm-1_per_GPa": 3.8, "kinetic_energy_and_motion": "Si 100%; stretches Cu–Si"}], "bulk_modulus_GPa": 162, "percent_change_of_axes_for_1_percent_of_volume": {"a": 0.34, "c": 0.32}}, "structure": {"cell": {"a": 3.599, "c": 14.343}, "sites": [["Cu", "4c", 0, 0.5, 0], ["Cu", "4d", 0, 0.5, 0.25], ["Cu", "4e", 0, 0, 0.1235], ["Si", "4e", 0, 0, 0.3733]], "relaxed_in": "r²SCAN", "starting_structure": "a calculated one from the Alexandria database"}, "ground_state": {"method": "r²SCAN", "program": "dft", "energy_above_hull_meV_per_atom": 36, "magnetic_order": "none"}, "notes_on_the_results": {"notes": ["If it's really a metal, free electrons largely hide the infrared lines.", "A separate calculation of its harmonic spectrum, by frozen waves, found no imaginary mode at its own wavevectors.", "The remaining notes are on the crystal's structure and ground state.", "Another structure of this formula, one built by analogy in space group Pmmn, lies 24 meV per atom below the crystal."]}, "run_times": {"this_property": ["r²SCAN relaxation in a fixed cell, 5 runs (8 atoms, 1,125 k-points): from 6 s (1 step) to 20 s (3 steps) on 16 vCPUs, summing to 66 s.", "r²SCAN DFPT Γ-point phonons with their ground state, 3 runs (8 atoms, 1,125 k-points): 29 to 30 min each on 16 vCPUs (Intel Xeon), summing to 88 min.", "Together these used 24 vCPU-hours."]}}